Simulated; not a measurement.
{"formula": "Hf4Ta2C3As3", "space_group": "C2/c", "property": "plasma frequency and Fermi velocity", "method": {"name": "r²SCAN", "program": "The DFT code and BoltzTraP2 26.3.1", "known_error": "In our tests on 28 metals, its plasma frequencies missed the measured ones by 13% in the median and were mostly too high, most of all in the magnets Fe and FeSn, at 1.7 and 2.6 times the measured."}, "notes": ["BoltzTraP2 interpolated the bands from 1145 irreducible k-points. The sums over the Fermi surface are at 300 K, without spin–orbit coupling. The plasma frequency is Drude's, unscreened. All electrons are taken to have one mean free path λ, which isn't calculated. Correlations that make electrons heavier are left out."], "values": {"plasma_frequency_eV": 3.41, "rms_fermi_velocity_1e5_m_per_s": 5.34, "resistivity_times_mean_free_path_1e-16_ohm_m2": 23.0, "lowest_plasma_frequency_eV": 2.48, "highest_plasma_frequency_eV": 3.8, "resistivity_times_mean_free_path_along_best_axis_1e-16_ohm_m2": 18.4, "resistivity_times_mean_free_path_along_worst_axis_1e-16_ohm_m2": 44.7}, "structure": {"cell": {"a": 10.171, "b": 5.879, "c": 12.639, "beta": 105.53}, "sites": [["Hf", "8f", 0.117, 0.0808, 0.1008], ["Hf", "8f", 0.2151, 0.0846, 0.3992], ["Ta", "8f", 0.0536, 0.4156, 0.9077], ["C", "4c", 0.25, 0.25, 0], ["C", "8f", 0.0825, 0.2525, 0.5], ["As", "4e", 0, 0.9047, 0.25], ["As", "8f", 0.1607, 0.4225, 0.2496]], "relaxed_in": "r²SCAN", "starting_structure": "a calculated one from the Open Quantum Materials Database"}, "ground_state": {"method": "r²SCAN", "program": "dft", "energy_above_hull_meV_per_atom": 14, "magnetic_order": "none"}, "notes_on_the_results": {"notes": ["The plasma frequency is 3.80 eV along b, 3.79 along a and 2.48 normal to the ab plane, with a root mean square of 3.41. On their own k-mesh, these sums have 0.24 states per eV and atom at the Fermi level.", "The resistivity times λ is 18.4 × 10⁻¹⁶ Ω m² along b, 18.5 along a and 44.7 normal to the ab plane, with a harmonic mean of 23.0."]}, "run_times": {"this_property": ["r²SCAN single point with band energies, 8 runs (24 atoms, 144 k-points): from 40 s (bands at 70 k-points) to 3.2 min (bands at 448 k-points) on 16 vCPUs (Intel Xeon), summing to 16 min.", "BoltzTraP2, band interpolation and Boltzmann transport, 4 runs (24 atoms, 11 bands): from 4 s (70 irreducible k-points) to 10 s (1,145 irreducible k-points) on 4 vCPUs (AMD EPYC), summing to 24 s.", "Together these used 4.3 vCPU-hours."]}}